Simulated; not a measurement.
{"title": "InCH₃(g) → InCH₃*, on InAs(001)-β2(2×4)", "sort": "adsorption of a growth species", "process": "epitaxy on InAs from the vapour, or its doping, pretreatment or contamination", "equation": "InCH₃(g) → InCH₃*", "surface": "InAs(001)-β2(2×4): two As dimers on top and one in a trench. It is clean. In the equation, * marks a group on the surface.", "molecules": ["monomethylindium"], "series": [{"series": "adsorption of a growth species, as the crystal changes (reaction: InCH₃(g) → InCH₃*; face: (001)-β2(2×4); cover: none)", "what_changes": "the crystal", "here": "InAs"}, {"series": "adsorption of a growth species, as the reaction changes (crystal: InAs; face: (001)-β2(2×4); cover: none)", "what_changes": "the reaction", "here": "InCH₃(g) → InCH₃*"}, {"series": "adsorption of a growth species, as the face changes (reaction: InCH₃(g) → InCH₃*; crystal: InAs; cover: none)", "what_changes": "the face", "here": "(001)-β2(2×4)"}], "method": {"slab": "The slab has 7 atomic layers, and was built at the bulk's r²SCAN+rVV10 lattice constants. Its lowest two layers are held, as is the underside's ending of H on three dangling bonds in four. The top's reconstruction and cover were chosen, and weren't tested against others. For this record DFT relaxed all but the 56 held atoms of the slab's 124 (In₄₄As₅₆H₂₄), in a periodic cell of 17.20 by 17.20 Å at 90° (2.96 nm²) that is 27.5 Å high.", "dft": "Plane-wave PAW DFT in our DFT code, with a cutoff of 510 eV (around which the plane waves fade out), the single k-point (0.25, 0.25), Gaussian smearing of 0.02 eV and a dipole correction. Each gas is one molecule in a box, at the same cutoff. Structures were converged on r²SCAN+rVV10's own forces, to 0.03 eV/Å unless a doubt says otherwise, by our optimiser, in which a learned potential only chooses the next point. Each energy is then a single point with a search for lower electronic states, magnetic ones included. The values in HSE06-D3(BJ), rev-vdW-DF2 and RPBE are such single points on r²SCAN+rVV10's structures, and not those methods' own minima or saddles. RPBE has no dispersion term, so can put a state that dispersion binds, as it does a large adsorbed molecule, far too high.", "search": "Where a state's sites or forms were searched, that was done with the potential PET-MAD (PET-MAD-S 1.6, learned from r²SCAN without spin), with D3(BJ) added. DFT relaxed the lowest few, and its lowest is given, passing over any that were seen to have split or swapped atoms. A lower form may exist. Further starts, with the atom inside an opened dimer, were built by rule."}, "known_errors": ["This sort of step hasn't been checked against measurements. Where 17 of our saddles' energies from the gas were set against experiments, mostly for small molecules on silicon and metals, r²SCAN+rVV10 was off by 0.38 eV on average (70% of their mean size), and too low in 16. On the same structures the error was 0.30 eV (55%) in rev-vdW-DF2, 0.28 eV (51%) in RPBE.", "On our structures, mostly of non-metals, VASP's single points repeated 133 of r²SCAN+rVV10's barriers to 0.008 eV on average (1% of their mean size), and 159 reaction energies to 0.012 eV (1%). A finer k-mesh moved such values by under 0.01 eV on average (under 1%), and by 0.17 eV at most.", "Energies are electronic ones, extrapolated to no smearing, with no zero-point, thermal or entropy terms and no spin–orbit coupling. They hold for this slab and coverage, and the slab's size wasn't varied for this case."], "doubts": ["Some of these results are doubtful; see the notes after them."], "values": [{"quantity": "adsorption energy", "definition": "The energy with the molecule in the lowest place that was found, less that of the surface and the molecule apart, so it's negative where it binds. No path from the gas was calculated.", "eV": {"r²SCAN+rVV10": -2.49, "HSE06-D3(BJ)": -2.63, "rev-vdW-DF2": -1.91, "RPBE": -1.2}, "agreement": "The slab's 3 methods with dispersion agree on the sign, and span 0.72 eV, or 29% of r²SCAN+rVV10's value. RPBE, without dispersion, has the same sign as r²SCAN+rVV10."}], "states": {"about": "All of these are r²SCAN+rVV10's, unless a key names another method. An atom's number is its place in the cell, and a bonded neighbour is any atom within about 1.3 times the sum of the covalent radii, which at a saddle can be a mere contact. Bader's charges are left out where their basins were doubtful, and on a slab with covalent bonds between like atoms, where their signs can mislead. Löwdin's are on another scale, and are too positive by the electrons that their orbitals miss, as their mean shows. A slab's gap and edges are those of the whole thin slab at its k-points, surface states and underside included, so they aren't the material's own. Those points omit Γ, so they can overstate even the slab's gap, and serve only to compare states. Where a molecule has no bound empty level, its LUMO is a state of its box. The dipole is the whole cell's, and is positive where its positive end is on top.", "each": [{"state": "the surface", "formula": "In₄₄As₅₆H₂₄", "forms_relaxed_by_dft": 1, "loewdin_charges_e": {"mean of all atoms": 0.03}, "gap_eV": {"r²SCAN+rVV10": 1.1, "HSE06-D3(BJ)": 1.47}, "band_edges_from_the_vacuum_eV": {"r²SCAN+rVV10": {"highest_filled": -5.26, "lowest_empty": -4.15}, "HSE06-D3(BJ)": {"highest_filled": -5.45, "lowest_empty": -3.98}}, "dipole_e_Å": -0.65}, {"state": "InCH₃ in the gas", "formula": "InCH₃", "bonded_neighbours_Å": {"In1": "C2 2.23", "C2": "H4 1.09, H5 1.09, H3 1.09, In1 2.23"}, "loewdin_charges_e": {"In1": 0.42, "C2": -0.84, "mean of all atoms": 0.03}, "homo_lumo_gap_eV": {"r²SCAN+rVV10": 2.76, "HSE06-D3(BJ)": 3.22}}, {"state": "InCH₃ on the surface", "formula": "In₄₅As₅₆CH₂₇", "forms_relaxed_by_dft": 12, "bonded_neighbours_Å": {"In125": "C126 2.19, As28 2.60, As24 2.60", "C126": "H127 1.09, H129 1.09, H128 1.09, In125 2.19"}, "loewdin_charges_e": {"In125": 0.54, "C126": -0.76, "mean of all atoms": 0.03}, "gap_eV": {"r²SCAN+rVV10": 1.09, "HSE06-D3(BJ)": 1.46}, "band_edges_from_the_vacuum_eV": {"r²SCAN+rVV10": {"highest_filled": -5.19, "lowest_empty": -4.1}, "HSE06-D3(BJ)": {"highest_filled": -5.39, "lowest_empty": -3.93}}, "dipole_e_Å": -0.57, "positions_Å": "As24 15.20 -0.29 13.32; As28 15.11 4.56 13.30; In125 14.61 2.13 14.05; C126 13.18 2.05 15.71; H127 12.58 2.96 15.77; H128 12.54 1.17 15.60; H129 13.71 1.93 16.66"}]}, "notes_on_the_results": {"doubts": ["With the molecule on it, the slab's own As24–As28 parted, so the adsorption energy includes that opening."]}, "run_times": ["relaxations with the learned potential PET-MAD and D3(BJ) (129 atoms): 146 s on 8 vCPUs (Intel Xeon).", "r²SCAN+rVV10 relaxation in our DFT code, with the learned potential PET-MAD choosing the steps, 13 runs (124 to 129 atoms): 157 to 1,097 s each on 16 vCPUs (AMD EPYC, Intel Xeon).", "r²SCAN+rVV10 single point in our DFT code, with a search for lower electronic states, 13 runs (124 to 129 atoms): 306 to 716 s each on 16 vCPUs (AMD EPYC, Intel Xeon).", "rev-vdW-DF2 single point in our DFT code, with a search for lower electronic states, 2 runs (124 to 129 atoms): 191 to 203 s each on 16 vCPUs (AMD EPYC).", "RPBE single point in our DFT code, with a search for lower electronic states, 2 runs (124 to 129 atoms): 193 to 274 s each on 16 vCPUs (AMD EPYC, Intel Xeon).", "HSE06-D3(BJ) single point in our DFT code, with a search for lower electronic states, 2 runs (124 to 129 atoms): 46 to 48 s each on one H100.", "r²SCAN+rVV10 relaxation of a molecule in our DFT code, with the learned potential PET-MAD choosing the steps (5 atoms): 15 s on 8 vCPUs (AMD EPYC).", "r²SCAN+rVV10 single point of a molecule in our DFT code, with a search for lower electronic states (5 atoms): 22 s on 8 vCPUs (AMD EPYC).", "rev-vdW-DF2 single point of a molecule in our DFT code, with a search for lower electronic states (5 atoms): 11 s on 8 vCPUs (AMD EPYC).", "RPBE single point of a molecule in our DFT code, with a search for lower electronic states (5 atoms): 6 s on 8 vCPUs (AMD EPYC).", "HSE06-D3(BJ) single point of a molecule in our DFT code, with a search for lower electronic states (5 atoms): 13 s on 8 vCPUs (AMD EPYC).", "ωB97M-V single point of a molecule in our DFT code, with a search for lower electronic states (5 atoms): 35 s on 8 vCPUs (AMD EPYC)."]}